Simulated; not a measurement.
{"formula": "BaV2O5(SeO3)", "space_group": "Pnma", "property": "relaxed structure and ground state", "method": {"name": "r²SCAN0", "program": "dft", "in_general": "The crystal is relaxed with density functional theory in a plane-wave PAW code, using r²SCAN0, a hybrid of r²SCAN with a quarter of exact exchange, with spin. DFT starts from a learned potential's guess (PET-MAD or PET-OMat) where that lies near the starting structure, and from the starting structure too where the guess goes far. A few collinear magnetic orders are tried wherever a moment survives, and the relaxation keeps the starting symmetry unless such an order lowers it. All this is at 0 K, for perfectly ordered crystals, without zero-point energy, spin–orbit coupling, a Hubbard U or long-range dispersion forces. Here r²SCAN relaxes each crystal first and searches its magnetic orders. r²SCAN0 then relaxes it again on a coarser k-mesh, and its energy is corrected to the usual mesh by the change that r²SCAN shows between the two. In HSE06, where we tested it, that leaves an error of about 2 meV per atom in an insulator, and up to 20 in a metal. Where both functionals give a crystal no moments and a gap of over 0.15 eV, and r²SCAN shows that the coarser mesh displaces its structure, that is corrected in the same way.", "caveats": ["Here k is in the reciprocal axes of the conventional cell. r²SCAN0 is meant for wide gaps. In our tests, those that it put under 5 eV were 0.8 eV too wide on average."]}, "structure": {"cell": {"a": 14.035, "b": 5.323, "c": 8.978}, "sites": [["Ba", "4c", 0.0778, 0.25, 0.2], ["V", "4c", 0.2866, 0.25, 0.4402], ["V", "4c", 0.338, 0.25, 0.0312], ["Se", "4c", 0.1023, 0.25, 0.7809], ["O", "4c", 0.2748, 0.25, 0.1861], ["O", "4c", 0.3042, 0.25, 0.6112], ["O", "4c", 0.4483, 0.25, 0.0787], ["O", "4c", 0.4862, 0.25, 0.7352], ["O", "8d", 0.1129, 0.0051, 0.9049], ["O", "8d", 0.1941, 0.0133, 0.4225]], "relaxed_in": "r²SCAN0", "starting_structure": "a measured one from the Crystallography Open Database", "before_relaxation": {"space_group": "Pnma", "cell": {"a": 13.929, "b": 5.379, "c": 8.985}, "sites": [["Ba", "4c", 0.0768, 0.25, 0.1924], ["V", "4c", 0.2851, 0.25, 0.4332], ["V", "4c", 0.3419, 0.25, 0.0232], ["Se", "4c", 0.1009, 0.25, 0.779], ["O", "4c", 0.2772, 0.25, 0.18], ["O", "4c", 0.3011, 0.25, 0.6082], ["O", "4c", 0.4542, 0.25, 0.073], ["O", "4c", 0.4826, 0.25, 0.74], ["O", "8d", 0.1099, 0.0047, 0.9034], ["O", "8d", 0.1913, 0.0127, 0.4135]]}}, "values": {"volume_Å3_per_atom": 13.97, "density_g_per_cm3": 4.42, "band_gap_eV": 4.31, "least_direct_gap_eV": 4.36, "magnetic_order": "none"}, "measured": ["Measured at an unlisted temperature: a = 13.929 Å, b = 5.379 Å and c = 8.985 Å (Yeon et al., Inorganic Chemistry, 2011; COD 4327889). The relaxed volume is 0.4% smaller. In the measured cell, the relaxed fractional coordinates put every atom within 0.10 Å of its measured place."], "notes_on_the_results": {"notes": ["Relaxed BaV₂O₅(SeO₃): space group Pnma, 48 atoms in the primitive cell, 13.97 Å³ per atom, 4.42 g/cm³", "Neighbours: Ba has 12 O at 2.69 to 3.23 Å. V1 has 6 O (1 at 1.55, 4 at 1.82 to 1.98 and 1 at 2.29 Å) [VO₆ octahedron, uneven bonds, angles 82 to 102°]. V2 has 4 O (1 at 1.61, 1 at 1.65 and 2 at 1.77 Å) [VO₄ tetrahedron, angles 105 to 113°]. Se has 3 O (1 at 1.64 and 2 at 1.72 Å) [SeO₃ trigonal pyramid]. O1 has 2 V at 1.65 and 2.29 Å (143° apart) and 1 Ba at 2.77 Å. O2 has 1 V at 1.55 Å and 2 Ba at 3.23 Å. O3 has 1 V at 1.61 Å and 1 Ba at 2.69 Å. O4 has 1 Se at 1.64 Å and 2 Ba at 2.83 Å. O5 has 1 Se at 1.72 Å, 1 V at 1.98 Å (Se–O–V 133°) and 2 Ba at 2.99 and 3.15 Å. O6 has 2 V at 1.77 and 1.82 Å (133° apart) and 1 Ba at 2.87 Å. The shortest V–V distance is 3.29 Å and Ba–V 3.64 Å.", "DFT ends in this structure both from the starting structure and from a learned potential's guess. Those two relaxations were in r²SCAN, from whose result r²SCAN0 went on.", "Formation energy: −2.335 eV per atom, from bcc Ba (space group Im-3m), bcc V (space group Im-3m), trigonal Se (space group P3_121) and O₂ molecules.", "Magnetism: no moments.", "r²SCAN had relaxed the crystal to 14.17 Å³ per atom.", "Band gap (r²SCAN0): 4.31 eV, indirect, from the zone-boundary point k = (0, 0.5, 0.5) to Γ. The least direct gap is 4.36 eV, at Γ. On this structure r²SCAN's gap is 2.22 eV, and its least direct gap is 2.28 eV. Here k is in the reciprocal axes of the conventional cell. r²SCAN0 is meant for wide gaps. In our tests, those that it put under 5 eV were 0.8 eV too wide on average."]}, "run_times": {"this_calculation": ["The learned potential PET-OMat, first guess at the structure, which DFT may not use (48 atoms): 17 s on 4 vCPUs (AMD EPYC).", "r²SCAN single point, 4 runs (48 atoms): from 16 s (16 k-points, spin-polarised) to 29 s (60 k-points) on 16 vCPUs, summing to 80 s.", "r²SCAN single point (48 atoms, 8 k-points): 21 s on 4 vCPUs (AMD EPYC).", "r²SCAN relaxation, 2 runs (48 atoms): 14 s (12 k-points, 8 steps) and 44 s (16 k-points, 10 steps) on 16 vCPUs (AMD EPYC).", "r²SCAN0 relaxation (48 atoms, 8 k-points, 9 steps): 2.2 min on 32 vCPUs (AMD EPYC).", "r²SCAN single point with band energies, 2 runs (48 atoms, 16 k-points): 17 s (bands at 10 k-points) and 22 s (bands at 47 k-points) on 16 vCPUs (AMD EPYC).", "r²SCAN0 single point with band energies (48 atoms, 20 k-points, bands at 1 k-point): 54 s on 32 vCPUs (AMD EPYC).", "Together these used 2.5 vCPU-hours."]}}